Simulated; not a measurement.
{"formula": "C17H13N", "space_group": "C2/c", "property": "effective masses", "method": {"name": "r²SCAN+rVV10 without spin–orbit coupling or phonons, as the bare bands' conductivity masses, averaged over each edge's carriers at 300 K", "program": "The DFT code and BoltzTraP2 26.3.1"}, "notes": ["A carrier's mass is the harmonic mean over directions.", "The distance to the next band is the least at one k-point, among the states within 0.1 eV of the edge.", "A density-of-states mass gives the effective density of states at 300 K, and can lie under the conductivity mass where a band isn't parabolic.", "Values are capped at 50 mₑ. A heavier mass is only rough, and the interpolation's noise can make it far too light.", "The remaining notes are on the crystal's structure and ground state.", "A measured crystal that otherwise matches it is reported with a distortion to a lower symmetry, which the calculated one lacks.", "In a crystal of molecules, the gap in r²SCAN+rVV10 was typically 35 to 45% narrower than by G₀W₀ in our tests."], "caution": "Some of these results are doubtful; see the notes after them.", "values": {"electron_mass_mₑ": 3.0, "electron_masses_by_direction_mₑ": {"along b": 1.6, "along c": 3.8, "normal to the bc plane": 8.1}, "electron_density_of_states_mass_mₑ": 2.9, "effective_density_of_conduction_states_at_300_K_per_cm3": 1.2e+20, "conduction_bottom_at": "Γ", "distance_to_the_next_conduction_band_eV": 0.04, "hole_mass_mₑ": 24, "hole_masses_by_direction_mₑ": {"at 4° from c": 16, "along b": 21, "at 4° from the normal to the bc plane": "over 50"}, "hole_density_of_states_mass_mₑ": 19, "effective_density_of_valence_states_at_300_K_per_cm3": 2.1e+21, "valence_top_at": "Γ", "distance_to_the_next_valence_band_eV": 0.0}, "structure": {"cell": {"a": 26.669, "b": 6.418, "c": 7.01, "beta": 102.06}, "sites": [["C", "4e", 0, 0.1644, 0.25], ["C", "8f", 0.0427, 0.1627, 0.7509], ["C", "8f", 0.0455, 0.0549, 0.2551], ["C", "8f", 0.0949, 0.1595, 0.2605], ["C", "8f", 0.097, 0.3535, 0.1711], ["C", "8f", 0.141, 0.0643, 0.3516], ["C", "8f", 0.1438, 0.4481, 0.17], ["C", "8f", 0.1877, 0.1595, 0.3505], ["C", "8f", 0.1893, 0.3509, 0.2588], ["H", "4e", 0, 0.3338, 0.25], ["H", "8f", 0.0617, 0.4276, 0.0974], ["H", "8f", 0.0768, 0.2534, 0.7469], ["H", "8f", 0.1404, 0.0833, 0.9261], ["H", "8f", 0.1447, 0.4029, 0.598], ["H", "8f", 0.2229, 0.0842, 0.4234], ["H", "8f", 0.2258, 0.4246, 0.2572], ["N", "4e", 0, 0.7296, 0.25]], "relaxed_in": "r²SCAN+rVV10", "starting_structure": "a measured one from the Crystallography Open Database"}, "ground_state": {"method": "r²SCAN+rVV10", "program": "dft", "energy_above_hull_meV_per_atom": 168, "magnetic_order": "none"}, "notes_on_the_results": {"notes": ["Holes, whose edge lies at Γ: 16.0 mₑ at 4° from c, 21.0 along b and 60 at 4° from the normal to the bc plane, with a harmonic mean of 23.6. Their density-of-states mass, with all bands and valleys, is 18.9 mₑ. At the edge's own wavevector, the next band lies 0.18 eV lower. Among the states within 0.1 eV of the edge, that vertical distance falls to zero.", "The remaining notes are on the crystal's structure and ground state.", "Its volume ends 7% smaller than in the measured structure from which it began. The calculation leaves out thermal and zero-point expansion.", "The crystal's relaxation began in space group P-1 with 62 atoms in the primitive cell, and ended within 0.03 Å of the higher symmetry of space group C2/c."], "on_the_method": {"known_error": "We have no test on crystals of molecules or on bands as narrow as its holes', whose masses depend strongly on the functional, and whose real carriers often hop as small polarons."}}, "run_times": {"this_property": ["r²SCAN+rVV10 single point with band energies, 5 runs (62 atoms, 24 k-points): from 18 s (bands at 55 k-points) to 49 s (bands at 320 k-points) on 16 vCPUs (AMD EPYC), summing to 2.9 min.", "BoltzTraP2, band interpolation and Boltzmann transport (62 atoms, 8 bands, 396 irreducible k-points): 5 s on 4 vCPUs (AMD EPYC).", "Together these used 46 vCPU-minutes."]}}